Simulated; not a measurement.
{"formula": "LaSe2", "space_group": "I4/mmm", "property": "orbital make-up of the electronic states", "method": {"name": "r²SCAN+rVV10, with Löwdin's projections of the states", "program": "our DFT code", "known_error": "In our tests on 61 crystals, our DFT code and VASP agreed within 0.05 eV on a centre and 1 point on a share nine times in ten, but another choice of orbitals often changes a share by 10 to 60% of itself, and typically moves a centre by 0.1 eV, or by 0.3 for an early metal's d and 0.7 for a metal's p."}, "notes": ["Our DFT code projects the states on free atoms' orbitals, made orthogonal by Löwdin's method, and our own script averages over energy, so counts and shares are approximate.", "A shell's centre is the mean energy of the middle 80% of its filled states, over all its element's atoms, and its marks are the means around their 10% and 90% points. Its count includes its share of the bonds, so a formally empty shell has one too.", "Energies are from the Fermi level, and states are counted down to −12 eV, or −17 for La 5d and Se 4p. A shell may have gaps between its marks, so its centre is a mean and needn't be a level. Weight in a distant band can pull a mark far out, and the centre too.", "Densities of states are of both spins, and are converged to about 5%, except beside narrow peaks and in dips. Those at the Fermi level are averaged over about 0.1 eV, so beside a steep edge they take in its tail.", "The rest of the states lies in shells that aren't named, such as most elements' outer s, or in no orbital, as between the atoms. Most metals' empty p shells aren't projected on, so their neighbours' counts and shares take in part of that weight.", "The d shell of La is wide enough to take in part of the neighbours' states, so its weight in the filled states and at the Fermi level can be too high.", "The f shell of La is empty in the free atom, so its count is mixed in from other states, and its weight in the filled states and at the Fermi level depends much on the projection.", "These states are calculated without spin–orbit coupling, which would split Se 4p."], "caution": "The crystal's structure or ground state is in some doubt; see the notes after the results.", "structure": {"cell": {"a": 4.213, "c": 17.266}, "sites": [["La", "4e", 0, 0, 0.1375], ["Se", "4c", 0, 0.5, 0], ["Se", "4e", 0, 0, 0.3162]], "relaxed_in": "r²SCAN+rVV10", "starting_structure": "a calculated one from the Alexandria database"}, "values": {"filled_shells": {"La 5d": {"electrons_per_atom": 1.8, "centre_eV": null, "lower_mark_eV": null, "upper_mark_eV": -2.0}, "La 4f": {"electrons_per_atom": 0.2, "centre_eV": -2.19, "lower_mark_eV": -3.7, "upper_mark_eV": -0.9}, "Se 4p": {"electrons_per_atom": 4.4, "centre_eV": -2.99, "lower_mark_eV": -4.8, "upper_mark_eV": -1.4}}, "states_at_the_fermi_level_per_eV_per_atom": 0.15, "mean_states_per_eV_per_atom_in_ranges_from_the_fermi_level": {"−1.5 to 0 eV": 0.23, "−0.3 to 0 eV": 0.15, "0 to 0.3 eV": 0.17, "0 to 1.5 eV": 0.24}, "shares_at_the_fermi_level_percent": {"Se 4p": 85, "La 4f": 5, "La 5d": 5, "the rest": 5}, "states_at_the_fermi_level_per_eV_per_atom_of_its_element": {"La 5d": 0.023, "La 4f": 0.023, "Se 4p": 0.19}}, "ground_state": {"method": "r²SCAN+rVV10", "program": "our DFT code", "energy_above_hull_meV_per_atom": 53, "magnetic_order": "none"}, "notes_on_the_results": {"notes": ["Part of La 5d lies far down, among the s bands, which pull its lower mark down to −12.1 eV, and can pull its centre too, which comes out at −4.07 eV, so neither is given as a value.", "Within 1.5 eV of the Fermi level the density of states, per eV and atom and averaged over about 0.1 eV, is highest (0.48) at the lower end of that range. Within 1.5 eV of the Fermi level it is lowest (0.15) at the Fermi level.", "The remaining notes are on the crystal's structure and ground state.", "The crystal lies 53 meV per atom above another structure of this formula, one from the Materials Project in space group P2_1/c."]}, "run_times": {"this_property": ["Our DFT code, r²SCAN+rVV10 single point with density of states (6 atoms, 9×9×9 k-mesh, 16×16×16 k-mesh for the density of states): 19 s on 16 vCPUs (Intel Xeon)."]}}